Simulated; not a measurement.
{"formula": "K3Tl2AgBr6", "space_group": "C2/m", "property": "electric field gradients and quadrupole couplings", "method": {"name": "r²SCAN+rVV10", "program": "dft", "known_error": "In our tests on 74 crystals, 83 quadrupole couplings of various elements lay typically 10% from the measured ones, and within 25% four times in five, though small ones can be far off."}, "notes": ["The gradients are for atoms at rest. Vzz is the tensor's principal value of largest size. A coupling is the size of eQVzz/h, for the isotope's tabulated quadrupole moment Q (Stone, IAEA, INDC(NDS)-0833, 2021). A site's number counts its element's sites in the structure's order.", "Spin–orbit coupling is left out, which can move the gradients at and beside Tl. In our tests it moved some heavy elements' by next to nothing, and Bi's in Bi₂Se₃ by over half.", "We haven't compared a gradient at Tl with measurement, so the known error doesn't cover it.", "The remaining notes are on the crystal's structure and ground state.", "r²SCAN+rVV10 puts Cu's and Ag's filled d levels too high, so such a compound's gap is typically 1 to 2 eV too narrow, and can close.", "With spin–orbit coupling a gap in r²SCAN+rVV10 is usually too narrow, so it needn't be nearer the real one than the gap without."], "structure": {"cell": {"a": 7.955, "b": 13.762, "c": 7.737, "beta": 110.12}, "sites": [["K", "2a", 0, 0, 0], ["K", "4g", 0, 0.3259, 0], ["Tl", "4h", 0, 0.1642, 0.5], ["Ag", "2d", 0, 0.5, 0.5], ["Br", "4i", 0.2794, 0, 0.739], ["Br", "8j", 0.233, 0.3462, 0.7395]], "relaxed_in": "r²SCAN+rVV10", "starting_structure": "a calculated one from the Alexandria database"}, "values": {"sites": {"K1": {"Vzz_1e21_V_per_m2": 1.65, "asymmetry": 0.73, "isotope": "39K", "quadrupole_coupling_size_MHz": 2.41, "highest_NQR_line_MHz": 1.31}, "K2": {"Vzz_1e21_V_per_m2": -0.72, "asymmetry": 0.67, "isotope": "39K", "quadrupole_coupling_size_MHz": 1.04, "highest_NQR_line_MHz": 0.56}, "Tl": {"Vzz_1e21_V_per_m2": 2.88, "asymmetry": 0.2}, "Ag": {"Vzz_1e21_V_per_m2": -1.07, "asymmetry": 0.04}, "Br1": {"Vzz_1e21_V_per_m2": 5.66, "asymmetry": 0.27, "Vzz_axis": "towards a neighbouring Ag", "isotope": "79Br", "quadrupole_coupling_size_MHz": 42.2, "highest_NQR_line_MHz": 21.4}, "Br2": {"Vzz_1e21_V_per_m2": 4.54, "asymmetry": 0.2, "Vzz_axis": "along its bonds to Ag and K", "isotope": "79Br", "quadrupole_coupling_size_MHz": 33.9, "highest_NQR_line_MHz": 17.0}}}, "ground_state": {"method": "r²SCAN+rVV10", "program": "dft", "energy_above_hull_meV_per_atom": 48, "magnetic_order": "none"}, "notes_on_the_results": {"notes": ["By Löwdin's projections, Br1's p orbital along the axis of Vzz holds 1.87 electrons, and the two across it 1.86 each on average; Br2's p orbital along the axis of Vzz holds 1.88 electrons, and the two across it 1.86 each on average. These counts move charge from anions to cations, so they compare only between sites with like neighbours, and to about 0.03 electron. In our tests an imbalance of under 0.2 electron followed the gradient poorly."]}, "run_times": {"this_property": ["r²SCAN+rVV10 single point with electric field gradients (12 atoms, 5×5×5 k-mesh): 11 s on 16 vCPUs (Intel Xeon).", "r²SCAN+rVV10 single point (12 atoms, 5×5×5 k-mesh): 19 s on 16 vCPUs (Intel Xeon).", "Together these used 8.0 vCPU-minutes."]}}